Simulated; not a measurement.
{"formula": "Cu7As", "space_group": "Fm-3m", "property": "plasma frequency and Fermi velocity", "method": {"name": "r²SCAN", "program": "The DFT code and BoltzTraP2 26.3.1", "known_error": "In our tests on 28 metals, its plasma frequencies missed the measured ones by 13% in the median and were mostly too high, most of all in the magnets Fe and FeSn, at 1.7 and 2.6 times the measured."}, "notes": ["BoltzTraP2 interpolated the bands from 455 irreducible k-points. The sums over the Fermi surface are at 300 K, without spin–orbit coupling. The plasma frequency is Drude's, unscreened. All electrons are taken to have one mean free path λ, which isn't calculated. Correlations that make electrons heavier are left out."], "values": {"plasma_frequency_eV": 5.89, "rms_fermi_velocity_1e5_m_per_s": 7.94, "resistivity_times_mean_free_path_1e-16_ohm_m2": 11.8}, "structure": {"cell": {"a": 7.289}, "sites": [["Cu", "4a", 0, 0, 0], ["Cu", "24d", 0, 0.25, 0.25], ["As", "4b", 0.5, 0.5, 0.5]], "relaxed_in": "r²SCAN", "starting_structure": "a calculated one from the Alexandria database"}, "ground_state": {"method": "r²SCAN", "program": "dft", "energy_above_hull_meV_per_atom": 52, "magnetic_order": "none"}, "notes_on_the_results": {"notes": ["On their own k-mesh, these sums have 0.26 states per eV and atom at the Fermi level.", "The remaining notes are on the crystal's structure and ground state.", "Another structure of this formula, one from OQMD in space group Pmmn, lies 10 meV per atom below the crystal."]}, "run_times": {"this_property": ["r²SCAN single point with band energies, 3 runs (8 atoms, 8×8×8 k-mesh): from 10 s (bands at 35 k-points) to 19 s (bands at 195 k-points) on 4 vCPUs (Intel Xeon), summing to 42 s.", "r²SCAN single point with band energies, 4 runs (8 atoms, 8×8×8 k-mesh): from 6 s (bands at 320 k-points) to 17 s (bands at 455 k-points) on 16 vCPUs, summing to 45 s.", "BoltzTraP2, band interpolation and Boltzmann transport, 4 runs (8 atoms, 5 bands): from 7 s (195 irreducible k-points) to 11 s (455 irreducible k-points) on 4 vCPUs (AMD EPYC), summing to 34 s.", "Together these used 17 vCPU-minutes."]}}